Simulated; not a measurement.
{"title": "COF₂ breaking the Si–O back bond of (*O)₂SiF₂, on α-cristobalite SiO₂(101) with 4.9 single silanols per nm² (after 1 HF)", "sort": "cleavage of a back bond", "process": "chemical etching, by neutral molecules or atoms in a vacuum, with no ions, light or solvent", "equation": "(*O)₂SiF₂ + COF₂(g) → (*O)SiF₃ + *OCOF", "notation": "A star marks an atom that is bound to the rest of the solid, a dot a dangling bond, and (g) one molecule or atom in the gas.", "surface": "α-cristobalite SiO₂(101) with 4.9 single silanols per nm². On the reacting Si atom, F took the place of OH. The surface had already been through (*O)₃SiF + HF(g) → (*O)₂SiF₂ + *OH. Each earlier step gave the lowest such product that a search found, whatever its barrier.", "molecules": ["COF₂, carbonyl fluoride"], "series": [{"series": "A molecule breaks one of a surface atom's bonds (the proton's relay: none; the surface: α-cristobalite SiO₂(101) with 4.9 single silanols per nm²; the site: 1; the bond: to *O (a back bond); the atom's end groups: F₂; the atom's bonds to the solid: 2; the earlier steps: 1 × HF)", "what_changes": "the etchant", "here": "COF₂"}, {"series": "A molecule breaks one of a surface atom's bonds (the etchant: COF₂; the proton's relay: none; the atom's end groups: F₂; the atom's bonds to the solid: 2; the earlier steps: 1 × HF; the kind of bond: one to the solid)", "what_changes": "the surface and its site", "here": "α-cristobalite SiO₂(101) with 4.9 single silanols per nm²; site 1; (*O)₂SiF₂; bond to *O (a back bond)"}, {"series": "A molecule breaks one of a surface atom's bonds (the etchant: COF₂; the proton's relay: none; the surface: α-cristobalite SiO₂(101) with 4.9 single silanols per nm²; the site: 1; the atom's end groups at first: F; the kind of bond: one to the solid; the earlier steps' gas: HF)", "what_changes": "the number of earlier steps on that atom", "here": "1, (*O)₂SiF₂, bond to *O (a back bond)"}], "method": {"slab": "The slab was cut from the bulk crystal, with two sheets of tetrahedra. Its lowest layers are held at the bulk's places, and their cut bonds are capped with H. Its top was annealed with the learned potential PET-MAD-S 1.6, and r²SCAN+rVV10 then chose among several forms. For this record DFT relaxed all but the 40 held atoms of the slab's 113 (Si₃₂H₁₆O₆₃F₂), in a periodic cell of 12.86 by 12.86 Å at 99° (1.63 nm²) that is 22.5 Å high. The cell's sides and the held atoms' places were set beforehand, with our DFT code, another plane-wave PAW code.", "dft": "Plane-wave PAW DFT in VASP 6.6.1, with a cutoff of 500 eV, the Γ point alone, Gaussian smearing of 0.01 eV and a dipole correction. Each gas is one molecule in a box, at the same cutoff. The PAW datasets are VASP's C_GW_new, F_GW_new, H_GW, O_GW_new and Si, whose projectors are applied in real space on slabs. Structures were converged on r²SCAN+rVV10's own forces, to 0.03 eV/Å unless a doubt says otherwise, by our optimiser, in which a learned potential only chooses the next point. Each energy is then a single point from a fresh start, with its total moment held at a whole number. Where a closed shell on a slab had orbitals that polarise easily, or a narrow gap, a start with opposed moments was tried too, and a triplet if that won, if the gap was narrow or, in r²SCAN+rVV10, if one atom had filled and empty levels close together. A molecule with a small gap was tried at other total moments. Other methods began from r²SCAN+rVV10's moments, and on a slab kept an open shell's total. The lowest state is given, and that search can miss a lower one. The values in HSE06-D3(BJ), rev-vdW-DF2 and RPBE are such single points on r²SCAN+rVV10's structures, and not those methods' own minima or saddles. RPBE has no dispersion term, so can put a state that dispersion binds, as it does a large adsorbed molecule, far too high. Short launches in RPBE start each run, seed its spins, and print the charges of r²SCAN+rVV10's orbitals, which they then hold still. Their energies and forces, of which VASP can warn, aren't used. HSE06's exact exchange is on VASP's coarser grid (PRECFOCK = Fast), which by an estimate puts about 1% of such cases off by 0.02 to 0.05 eV, or over 10% of a small value.", "search": "Paths were searched with the potential PET-MAD (PET-MAD-S 1.6, learned from r²SCAN without spin), with D3(BJ) added. From 2 choices of reacting atoms it relaxed 217 poses with the bonds half made, tried to climb from 27 of them to saddles, and drove the bonds from 16 other starts, and found 17 paths, repeats included. 3 of the lowest paths were then tried in DFT. The record gives one that runs downhill from the gas if there is one, and otherwise the lowest, preferring those without side reactions. Each saddle has a negative curvature in DFT, and was followed down on both sides. A lower path, or another reaction altogether, may exist. Any barrier between the gas and the path's start wasn't searched for in DFT. Beside those counts, a second search from 40 new starts, with another learned potential, offered DFT no further path. The lowest product was also sought by a second search, from new starts.", "clusters": "A value “on a cluster” is the slab's in HSE06-D3(BJ), plus the named method's less HSE06-D3(BJ)'s on CH4F4O3Si2, which is cut from each structure around the reacting atoms, with H on its 4 cut bonds. A gas is its own cluster. Those runs are PySCF's, all-electron and scalar-relativistic (X2C), with density fitting and no counterpoise correction. The functionals are in x2c-TZVPPall with added diffuse functions, and the VV10 and rVV10 terms are evaluated on densities that were converged without them. CCSD(T) is on restricted Hartree–Fock orbitals in x2c-TZVPPall, with a frozen core, and without the empty natural orbitals that MP2 and HSE06 hardly fill. MP2 adds those orbitals and the step to x2c-QZVPPall with diffuse functions, without extrapolating. Whatever the cluster leaves out, such as most of a molecule's binding by dispersion, stays the hybrid's. As a test of the cut, the change from r²SCAN+rVV10 to HSE06-D3(BJ) in the barrier differs by 0.02 eV between cluster and slab, or 1% of that value. In six steps of deposition, ωB97M-V's values on a cluster lay a mean 0.07 eV (6%) from its values on the whole slab in our DFT code, mostly binding more, and 0.19 eV (25%) for one adsorption.", "zero_point_terms": "They are harmonic, from the vibrations of 10 atoms at and around the reacting bonds, with all the others held. DFT's are from central differences of 0.03 Å, which soften the turning of an X–H, so that a free H₂'s or HF's reads up to about 200i cm⁻¹. "}, "known_errors": ["Where 17 saddles from the same search were set against experiments, mostly for small molecules on silicon and metals, r²SCAN+rVV10's energy from the gas was off by 0.38 eV on average (70% of their mean size), and too low in 16. Against seven measured activation energies of eliminations from silanes, halodisilanes and germanes in the gas, r²SCAN+rVV10 with zero-point terms was off by 0.18 eV on average (8%), and missed our mark on the changes between like reactions (0.28 eV off, or about 100% of their mean size). On those molecules ωB97M-V (7%) and CCSD(T) (5%) met our marks. The highest step of one atom's removal didn't predict the measured activation energies of eight whole etches of Si and SiO₂, and missed our mark. Three of those, all by halogens or their atoms, had a stage for which no path to a stable product was found, and the other five were off by 0.8 eV on average (about 80%). These checks, and any counts of repeated searches, are from calculations in our DFT code, another code. The quickest 26 of 28 steps that were searched afresh in both codes had the same sort of outcome, though in one a search found only a part of the path. Their r²SCAN+rVV10 barriers and other energies differed by a mean 0.018 eV (under 2%), and by at most 0.05 eV but for two reaction energies (0.13 and 0.28 eV), whose searches probably found different products. The other 2 weren't compared.", "In a random 44 steps with a whole barrier, a harder search from another seed moved that by a mean 0.04 eV (3%), and lowered no highest saddle by over 0.05 eV, but in two it found only a barrier 0.3 or 0.5 eV (5 or 48%) higher. Of eight with a partial or stray path, it lowered one by 1.05 eV (75% of those barriers' mean). Of 11 with no barrier, it gave a saddle in one. ", "Energies are electronic ones, extrapolated to no smearing, with no zero-point, thermal or entropy terms and no spin–orbit coupling. They hold for this slab and coverage, and the slab's size wasn't varied for this case.", "A surface that earlier steps prepared may not be in its lowest form. "], "reacting_bonds": {"mechanism_searched": "The reacting Si atom gains F, and the O atom from which it parts gains COF.", "site_and_mechanism": "directly", "bonds_to_form": ["Si81–F116", "O85–C114"], "bonds_to_break": ["F116–C114", "Si81–O85"]}, "outcome": "One saddle was found on the path.", "values": [{"quantity": "barrier", "definition": "The energy of the saddle less that of the adsorbed complex. The path itself starts 0.13 eV above the latter, and no barrier between those two was calculated.", "eV": {"r²SCAN+rVV10": 1.95, "CCSD(T) on a cluster": 2.29, "HSE06-D3(BJ)": 2.24, "rev-vdW-DF2": 1.85, "RPBE": 2.24, "ωB97M-V on a cluster": 2.16}, "agreement": "The slab's 3 methods with dispersion span 0.39 eV, or 20% of r²SCAN+rVV10's value.", "zero_point_term_to_add_eV": {"r²SCAN+rVV10": -0.03}}, {"quantity": "saddle's energy from the gas", "definition": "The energy of the saddle less that of the reactants apart. It's negative where the saddle lies below the gas's level.", "eV": {"r²SCAN+rVV10": 1.49, "CCSD(T) on a cluster": 1.88, "HSE06-D3(BJ)": 1.83, "rev-vdW-DF2": 1.49, "RPBE": 2.24, "ωB97M-V on a cluster": 1.76}, "agreement": "The slab's 3 methods with dispersion agree on the sign, and span 0.34 eV, or 23% of r²SCAN+rVV10's value. RPBE, without dispersion, has the same sign as r²SCAN+rVV10.", "zero_point_term_to_add_eV": {"r²SCAN+rVV10": 0.01}}, {"quantity": "reverse barrier", "definition": "The energy of the saddle less that of the path's end.", "eV": {"r²SCAN+rVV10": 1.78, "CCSD(T) on a cluster": 2.06, "HSE06-D3(BJ)": 1.94, "rev-vdW-DF2": 1.62, "RPBE": 1.69, "ωB97M-V on a cluster": 1.92}, "agreement": "The slab's 3 methods with dispersion span 0.32 eV, or 18% of r²SCAN+rVV10's value.", "zero_point_term_to_add_eV": {"r²SCAN+rVV10": -0.04}}, {"quantity": "adsorption energy", "definition": "The energy of the adsorbed complex less that of the reactants apart. It's negative where the gas binds, before it reacts. Only places near the reacting sites were searched.", "eV": {"r²SCAN+rVV10": -0.46, "CCSD(T) on a cluster": -0.4, "HSE06-D3(BJ)": -0.41, "rev-vdW-DF2": -0.36, "RPBE": 0.01, "ωB97M-V on a cluster": -0.4}, "agreement": "The slab's 3 methods with dispersion agree on the sign, and span 0.10 eV, or 22% of r²SCAN+rVV10's value.", "zero_point_term_to_add_eV": {"r²SCAN+rVV10": 0.03}}, {"quantity": "reaction energy", "definition": "The energy of the path's end less that of the reactants apart. It's negative where the step releases energy. The product is the minimum in which this path ends, and may not be the lowest.", "eV": {"r²SCAN+rVV10": -0.29, "CCSD(T) on a cluster": -0.18, "HSE06-D3(BJ)": -0.11, "rev-vdW-DF2": -0.13, "RPBE": 0.56, "ωB97M-V on a cluster": -0.16}, "agreement": "The slab's 3 methods with dispersion agree on the sign, and span 0.18 eV, or 62% of r²SCAN+rVV10's value. RPBE, without dispersion, has the opposite sign to r²SCAN+rVV10.", "zero_point_term_to_add_eV": {"r²SCAN+rVV10": 0.05}}, {"quantity": "reaction energy to the lowest product found", "definition": "The same equation's energy, to the lowest product of a separate search over sites and conformers, which a learned potential proposed and DFT relaxed. No path to that product was calculated. This case's series take this value. Its route or site: directly. In it O78 is bonded to C114 and Si54; Si81 is bonded to F112, F116, F111 and O85; C114 is bonded to O115, O78 and F117; F116 is bonded to Si81.", "eV": {"r²SCAN+rVV10": -0.63, "HSE06-D3(BJ)": -0.45, "rev-vdW-DF2": -0.5, "RPBE": 0.14}, "agreement": "The slab's 3 methods with dispersion agree on the sign, and span 0.18 eV, or 29% of r²SCAN+rVV10's value. RPBE, without dispersion, has the opposite sign to r²SCAN+rVV10."}], "rate_constants": {"about": "log₁₀ of rates in s⁻¹ over one saddle at one site, by harmonic transition-state theory. Each takes its method's energies, and r²SCAN+rVV10's quantum vibrations of the atoms that the zero-point terms cover, with those under 50 cm⁻¹ raised to that. The spread is that of the methods with dispersion. It isn't the whole error, since tunnelling, other paths, anharmonic motion and the other atoms' entropy are left out. None is given where a barrier is too low for the theory, or from a molecule that the method binds by under 3kT. They haven't been checked against measurements, and aren't rates of growth or etching.", "tables": [{"of": "From the gas over the saddle. It's for a free site and an ideal gas at 1 Torr, and holds while adsorbed molecules mostly desorb again. None is given where they would mostly fill the site.", "rates": [{"celsius": 25, "log10_per_second": {"r²SCAN+rVV10": -25.3, "CCSD(T) on a cluster": -32.0, "HSE06-D3(BJ)": -31.2, "rev-vdW-DF2": -25.3, "RPBE": -38.1, "ωB97M-V on a cluster": -30.0}, "spread_in_decades": 6.7}, {"celsius": 250, "log10_per_second": {"r²SCAN+rVV10": -14.3, "CCSD(T) on a cluster": -18.2, "HSE06-D3(BJ)": -17.6, "rev-vdW-DF2": -14.3, "RPBE": -21.6, "ωB97M-V on a cluster": -17.0}, "spread_in_decades": 3.9}, {"celsius": 600, "log10_per_second": {"r²SCAN+rVV10": -8.3, "CCSD(T) on a cluster": -10.6, "HSE06-D3(BJ)": -10.2, "rev-vdW-DF2": -8.3, "RPBE": -12.6, "ωB97M-V on a cluster": -9.9}, "spread_in_decades": 2.3}]}, {"of": "From the adsorbed complex over the saddle. The molecule can desorb instead, so this doesn't rank gases by how readily they react.", "rates": [{"celsius": 25, "log10_per_second": {"r²SCAN+rVV10": -21.1, "CCSD(T) on a cluster": -26.8, "HSE06-D3(BJ)": -26.0, "rev-vdW-DF2": -19.4, "RPBE": null, "ωB97M-V on a cluster": -24.7}, "spread_in_decades": 7.4}, {"celsius": 250, "log10_per_second": {"r²SCAN+rVV10": -7.2, "CCSD(T) on a cluster": -10.5, "HSE06-D3(BJ)": -10.0, "rev-vdW-DF2": -6.3, "RPBE": null, "ωB97M-V on a cluster": -9.3}, "spread_in_decades": 4.2}, {"celsius": 600, "log10_per_second": {"r²SCAN+rVV10": 0.2, "CCSD(T) on a cluster": -1.8, "HSE06-D3(BJ)": -1.5, "rev-vdW-DF2": 0.8, "RPBE": null, "ωB97M-V on a cluster": -1.1}, "spread_in_decades": 2.6}]}, {"of": "Backwards from the path's end over the saddle.", "rates": [{"celsius": 25, "log10_per_second": {"r²SCAN+rVV10": -17.2, "CCSD(T) on a cluster": -22.0, "HSE06-D3(BJ)": -19.9, "rev-vdW-DF2": -14.5, "RPBE": -15.6, "ωB97M-V on a cluster": -19.6}, "spread_in_decades": 7.5}, {"celsius": 250, "log10_per_second": {"r²SCAN+rVV10": -4.5, "CCSD(T) on a cluster": -7.3, "HSE06-D3(BJ)": -6.1, "rev-vdW-DF2": -3.0, "RPBE": -3.6, "ωB97M-V on a cluster": -5.9}, "spread_in_decades": 4.3}, {"celsius": 600, "log10_per_second": {"r²SCAN+rVV10": 2.2, "CCSD(T) on a cluster": 0.6, "HSE06-D3(BJ)": 1.3, "rev-vdW-DF2": 3.1, "RPBE": 2.8, "ωB97M-V on a cluster": 1.4}, "spread_in_decades": 2.5}]}]}, "states": {"about": "All of these are r²SCAN+rVV10's, unless a key names another method. An atom's number is its place in the cell, and a bonded neighbour is any atom within about 1.3 times the sum of the covalent radii, which at a saddle can be a mere contact. Energies count from the surface before the step, with any arriving gas far away. An imaginary wavenumber is from DFT's curvature along a direction that the optimiser's model gave, so its size is roughly a lower limit. Stiff vibrations are the harmonic ones above 1300 cm⁻¹, of the atoms around the reacting bonds alone. A slab's gap and edges are those of the whole thin slab at its k-points, surface states and underside included, so they aren't the material's own. Where a molecule has no bound empty level, its LUMO is a state of its box. The dipole is the whole cell's, and is positive where its positive end is on top. Bader's charges are from VASP's smooth valence density, in basins that critic2 found, and in tests lay up to 0.23 e from those of our DFT code (about 6% of Si's, and 10% of H's). ", "in_order": [{"state": "the surface before the step", "is": "a minimum", "lengths_Å": {"Si81–O85": 1.6}, "bonded_neighbours_Å": {"Si81": "F112 1.57, F111 1.58, O85 1.60, O78 1.60", "O85": "Si81 1.60, Si61 1.61"}, "bader_charges_e": {"Si81": 3.28, "O85": -1.62}, "gap_eV": {"r²SCAN+rVV10": 6.61, "HSE06-D3(BJ)": 7.72}, "band_edges_from_the_vacuum_eV": {"r²SCAN+rVV10": {"highest_filled": -8.2, "lowest_empty": -1.59}, "HSE06-D3(BJ)": {"highest_filled": -9.14, "lowest_empty": -1.41}}, "dipole_e_Å": -0.17, "angles_deg": {"Si81–O85–Si61": 159}}, {"state": "the arriving gas", "is": "a molecule of COF₂", "lengths_Å": {"F116–C114": 1.32}, "stiff_vibrations_per_cm": [1967], "bonded_neighbours_Å": {"C114": "O115 1.17, F116 1.32, F117 1.32", "F116": "C114 1.32"}, "bader_charges_e": {"C114": 2.46, "F116": -0.65}, "homo_lumo_gap_eV": {"r²SCAN+rVV10": 7.49, "HSE06-D3(BJ)": 9.05}}, {"state": "the adsorbed complex", "is": "a minimum off the path, the lowest that was found with the gas whole, which may lie at another site", "energy_eV": -0.46, "lengths_Å": {"F116–C114": 1.3, "O115–H103": 2.0, "O115–H110": 2.04}, "stiff_vibrations_per_cm": [1908], "bonded_neighbours_Å": {"H103": "O99 0.97", "H110": "O107 0.96", "C114": "O115 1.18, F117 1.30, F116 1.30", "O115": "C114 1.18", "F116": "C114 1.30"}, "bader_charges_e": {"H103": 0.69, "H110": 0.7, "C114": 2.5, "O115": -1.21, "F116": -0.64, "sum over the atoms from the gas": -0.01}, "gap_eV": {"r²SCAN+rVV10": 6.09, "HSE06-D3(BJ)": 7.5}, "dipole_e_Å": -0.01}, {"state": "the path's start", "is": "a minimum", "energy_eV": -0.33, "lengths_Å": {"Si81–F116": 4.2, "O85–C114": 3.5, "F116–C114": 1.31, "Si81–O85": 1.59}}, {"state": "the saddle", "is": "a saddle", "energy_eV": 1.49, "lengths_Å": {"Si81–F116": 1.83, "O85–C114": 1.72, "F116–C114": 1.67, "Si81–O85": 1.76}, "angles_deg": {"C114–F116–Si81": 99, "O85–Si81–F116": 76, "F116–C114–O85": 81, "Si81–O85–C114": 100}, "imaginary_wavenumber_per_cm": 282, "stiff_vibrations_per_cm": [1978], "bonded_neighbours_Å": {"Si81": "F111 1.59, F112 1.61, F116 1.83, O78 1.63, O85 1.76", "O85": "Si61 1.70, Si81 1.76, C114 1.72", "C114": "O115 1.17, O85 1.72, F117 1.30, F116 1.67", "F116": "C114 1.67, Si81 1.83"}, "bader_charges_e": {"Si81": 3.29, "O85": -1.4, "C114": 2.24, "F116": -0.68, "sum over the atoms from the gas": -0.27}, "gap_eV": {"r²SCAN+rVV10": 6.51, "HSE06-D3(BJ)": 7.7}, "dipole_e_Å": -0.19}, {"state": "the path's end", "is": "a minimum", "energy_eV": -0.29, "lengths_Å": {"Si81–F116": 1.57, "O85–C114": 1.33, "F116–C114": 3.44, "Si81–O85": 3.23}, "stiff_vibrations_per_cm": [1865], "bonded_neighbours_Å": {"Si81": "F111 1.57, F116 1.57, F112 1.58, O78 1.58", "O85": "C114 1.33, Si61 1.67", "C114": "O115 1.19, O85 1.33, F117 1.33", "F116": "Si81 1.57"}, "bader_charges_e": {"Si81": 3.28, "O85": -1.38, "C114": 2.38, "F116": -0.83, "sum over the atoms from the gas": -0.3}, "gap_eV": {"r²SCAN+rVV10": 6.45, "HSE06-D3(BJ)": 7.57}, "dipole_e_Å": -0.05}]}, "structures": {"about": "Positions in Å of the reacting groups and the atoms that hold them, with the vacuum along +z. The minima and saddles are r²SCAN+rVV10's. The slab is periodic in its plane, so two bonded atoms may be printed a cell apart.", "the path's start": "Si61 7.39 14.10 11.86; O78 3.66 13.29 12.45; Si81 4.89 13.14 13.45; O85 6.34 13.36 12.84; F111 4.70 14.25 14.58; F112 4.82 11.78 14.23; C114 6.98 14.61 16.04; O115 7.46 15.45 15.37; F116 6.20 14.81 17.08; F117 7.17 13.33 15.90", "the saddle": "Si61 7.41 14.12 11.83; O78 4.08 13.53 12.21; Si81 4.82 13.19 13.63; O85 6.46 13.40 13.03; F111 4.42 14.46 14.50; F112 3.89 11.94 14.06; C114 7.33 13.22 14.50; O115 7.67 14.21 15.02; F116 5.87 12.60 15.00; F117 7.97 12.10 14.33", "the path's end": "Si61 7.61 14.05 11.77; O78 3.51 13.14 12.54; Si81 3.85 12.91 14.08; O85 6.82 13.02 12.84; F111 4.98 13.88 14.56; F112 2.67 13.23 15.08; C114 7.34 12.90 14.05; O115 8.09 13.63 14.62; F116 4.26 11.42 14.34; F117 6.89 11.78 14.60"}, "run_times": ["search for the lowest product with the learned potential PET-MAD and D3(BJ), 2 runs (113 to 117 atoms): 474 to 511 s each on 16 vCPUs (AMD EPYC, Intel Xeon).", "relaxations with the learned potential PET-MAD and D3(BJ) (113 atoms): 510 s on 8 vCPUs (AMD EPYC).", "search for the step's paths with the learned potential PET-MAD and D3(BJ) (117 atoms): 3,770 s on 16 vCPUs (AMD EPYC).", "starts for a second search with the learned potential PET-MAD and D3(BJ) (117 atoms): 859 s on 8 vCPUs (AMD EPYC).", "searches for saddles and their ends with a learned potential, and not DFT (117 atoms): 46 s on one shared H100.", "first guesses at the step's saddles with the learned potential PET-MAD and D3(BJ) (117 atoms): 722 s on 16 vCPUs (AMD EPYC).", "relaxations with a learned potential, and not DFT (117 atoms): 52 s on one shared H100.", "checks of the proposed structures with the learned potential PET-MAD and D3(BJ) (117 atoms): 43 s on 8 vCPUs (Intel Xeon).", "single points of a molecule or a capped cluster in HSE06-D3(BJ), ωB97M-V, r²SCAN+rVV10, in a triple-zeta basis, in PySCF, 5 runs (4 to 14 atoms): 21 to 126 s each on 8 vCPUs (AMD EPYC).", "CCSD(T) of a molecule or a capped cluster in a triple-zeta basis, with MP2 in a quadruple-zeta one, in PySCF, 2 runs (4 to 10 atoms): 21 to 132 s each on 8 vCPUs (AMD EPYC).", "CCSD(T) of a molecule or a capped cluster in a triple-zeta basis, with MP2 in a quadruple-zeta one, in PySCF, 3 runs (14 atoms): 682 to 1,053 s each on 16 vCPUs (AMD EPYC, Intel Xeon)."]}